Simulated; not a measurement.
{"formula": "Ra2ZnF6", "space_group": "I4/mmm", "property": "relaxed structure and formation energy", "method": {"name": "r²SCAN", "program": "dft", "known_error": "On oxides and halides in our tests, it missed measured formation enthalpies by 0.07 eV per atom and volumes by 1% on average."}, "notes": ["A learned potential took the relaxation's first steps, and DFT finished it. No distortion of lower symmetry was looked for, except any that an order of spins or orbitals brings, so the crystal may be unstable against one.", "The values with spin–orbit coupling rest on a further run, with no atom moved. All the others leave it out.", "The hull is built from a list of measured and predicted phases of these elements, in the same method. Most of those were relaxed by a learned potential and then loosely by DFT, which in a few left the potential's cell as it was.", "A label such as F1 counts that element's sites, in the structure's order.", "The formation energy is relative to bcc Ra, hcp Zn and F₂ molecules.", "Our list of phases has no other structure of this formula, so none was compared.", "Nearly all the compounds of Ra from which the hull is built are copies of like elements' compounds, so a missing competing phase is likelier than usual.", "Radium has no stable isotope, so this crystal is radioactive.", "The gap of a halide in r²SCAN is typically 25 to 35% too narrow, by our tests."], "values": {"formation_energy_eV_per_atom": -3.611, "energy_above_hull_meV_per_atom": 0, "cohesive_energy_eV_per_atom": 4.69, "band_gap_eV": 5.5, "gap_is_direct": false, "least_direct_gap_eV": 6.33, "density_g_per_cm3": 7.29, "volume_Å3_per_atom": 15.98, "magnetic_order": "none", "formation_energy_with_spin_orbit_eV_per_atom": -3.609, "band_gap_with_spin_orbit_eV": 5.5, "least_direct_gap_with_spin_orbit_eV": 6.23, "dimensions_of_bonding": 3, "is_polar": false, "nearest_neighbours_Å": {"Zn–F": 1.93, "Ra–F": 2.68}, "neighbours": {"Ra": "12 F (4 at 2.68, 4 at 3.01 and 4 at 3.20 Å) [RaF₁₂ cuboctahedron; 1 more F at 3.82 Å]", "Zn": "6 F (2 at 1.93 and 4 at 2.10 Å) [ZnF₆ octahedron]", "F1": "2 Zn at 2.10 Å (180° apart) and 4 Ra at 3.20 Å", "F2": "4 Ra at 2.68 Å", "F3": "1 Zn at 1.93 Å and 4 Ra at 3.01 Å"}, "shortest_distances_of_other_pairs_Å": {"Ra–Zn": 3.83}, "lowest_mixture_of_other_formulas": [{"formula": "Ra6Zn7F26", "space_group": "C2/m", "share_of_atoms": 0.619, "formation_energy_eV_per_atom": -3.317, "structure_is_by_analogy": true}, {"formula": "RaF2", "space_group": "Fm-3m", "share_of_atoms": 0.381, "formation_energy_eV_per_atom": -4.072}], "energy_above_that_mixture_meV_per_atom": -7}, "structure": {"cell": {"a": 4.198, "c": 16.321}, "sites": [["Ra", "4e", 0, 0, 0.3521], ["Zn", "2a", 0, 0, 0], ["F", "4c", 0, 0.5, 0], ["F", "4d", 0, 0.5, 0.25], ["F", "4e", 0, 0, 0.1181]], "relaxed_in": "r²SCAN", "before_relaxation": {"source": "a guess, made by putting other elements into another crystal's structure, with its cell estimated from like compounds, by learned potentials and a fit to DFT's volumes", "space_group": "I4/mmm", "cell": {"a": 4.226, "c": 16.381}, "sites": [["Ra", "4e", 0, 0, 0.3545], ["Zn", "2a", 0, 0, 0], ["F", "4c", 0, 0.5, 0], ["F", "4d", 0, 0.5, 0.25], ["F", "4e", 0, 0, 0.1177]]}}, "notes_on_the_results": {"notes": ["Through its 12 F, Ra shares faces with 5 Ra and 4 Zn, edges with 4 Ra, and corners with 8 Ra. Through its 6 F, Zn shares faces with 8 Ra, and corners with 4 Zn (Zn–F–Zn 180°).", "The relaxed crystal is itself among the listed phases, one built by analogy with a form of Ba₂ZnF₆.", "No moments survive from a start with parallel spins.", "The band gap is indirect, from the zone-boundary point k = (0.5, 0.5, 0) to Γ. The least direct gap lies at Γ. Here k is in the reciprocal axes of the conventional cell."]}, "run_times": {"relaxation_and_ground_state": ["The learned potential PET-MAD, first guess at the structure, which DFT may not use (9 atoms): 10 s on 4 vCPUs (AMD EPYC).", "r²SCAN single point, 3 runs (9 atoms): from 11 s (75 k-points) to 34 s (64 k-points, spin-polarised) on 4 vCPUs (Intel Xeon), summing to 61 s.", "r²SCAN relaxation (9 atoms, 64 k-points, 7 steps): 42 s on 4 vCPUs (Intel Xeon).", "r²SCAN single point with band energies, 2 runs (9 atoms, 64 k-points): 12 s (bands at 8 k-points) and 19 s (bands at 55 k-points) on 4 vCPUs (Intel Xeon).", "r²SCAN+SOC single point with band energies (9 atoms, 75 k-points, bands at 9 k-points): 66 s on 4 vCPUs (Intel Xeon).", "Together these used 14 vCPU-minutes."]}}